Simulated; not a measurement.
{"conductor": "PdSi (MnP type)", "space_group": "Pnma (62)", "shape": "a free-standing (010) film", "atoms_in_the_bare_cut's_repeat": "Pd14Si14", "nominal_thickness_nm_at_r²SCAN's_lattice": 1.21, "series": ["The (010) films of PdSi (MnP type)", "Conductors' bare films of about 1.15 nm in thickness"], "about": "The ballistic conductance counts the channels that are open along the current, with the atoms at rest. It's the most that this perfect periodic structure could pass, with ideal contacts, and isn't a resistivity: a real line conducts far less once it's longer than a mean free path, and roughness can scatter its surface's states most.", "method": "Plane-wave PAW DFT in VASP, in r²SCAN, PBEsol, RPBE and PBEsol+SOC, at 450 eV, with the datasets Si and Pd, about 15 Å of vacuum and no dipole correction. The structure is r²SCAN's, and in PBEsol and RPBE it's scaled evenly to that method's own bulk volume, without being relaxed again. PBEsol+SOC adds spin–orbit coupling to PBEsol's converged potential, without further self-consistency. The self-consistent run, which gives the work function, has a Gaussian smearing of 0.06 eV, and k-points that span 60 Å or more. In its fixed potential we took the bands and their slopes at 72 k-points in r²SCAN. Our own script then continued each level linearly across its cell of that mesh, found the chemical potential at 300 K, and averaged the number of open channels over the electrons' energies. The bulk's values are calculated likewise, along the same direction. The nominal thickness is that of a layer that holds the conductor's atoms at the bulk's mean volume for an atom. The excess energy is at 0 K, over as much of the bulk crystal as its atoms make. 1 fΩ m² is 10⁻¹⁵ Ω m², and one quantum is 77.5 µS.", "structure_found_by": "It's a flat cut through the crystal. It keeps r²SCAN's bulk lattice along its plane, in the shortest repeat. PBEsol relaxed all its atoms, both as cut and from a shaken start with no symmetry. The shaken one ended no lower, to within 9 meV, so r²SCAN then relaxed the other. Longer repeats and other packings weren't searched, so it needn't be the lowest form, and a real film might reconstruct or break up. r²SCAN's relaxation has 0.1 eV of smearing, and k-points that span 40 Å or more. With those it also tried a start with parallel moments and one with mixed signs. No moment of 0.1 μB stayed that lowers the cell by 3 meV, so the final runs start with no spin.", "tests": "Our sums gave free electrons' exact conductance within 1% in one, two and three dimensions, but they can miscount at a node or a small gap, usually upwards, unless the mesh there is very fine. Several metals' bulk conductances are within about 1% of those that a second code, our DFT code, gave by another method, and CoSi's and CuAl2's within 3%. A finer mesh moved most tested bulks' by at most about 1%. In seven films, of Cu, Ru, Mo, NiAl, MoP, CoSi and NbAs, a cutoff of 600 eV, 5 Å more vacuum, denser k-points or a finer mesh for the bands moved r²SCAN's conductance by at most 1.1%, its excess energy by 0.4% and its work function by 0.03 eV (0.7%). ", "lab_check": "The conductance hasn't been checked against measurements. The work functions missed our check, on 24 clean faces of ten elements, in films of 1.5 nm or more, against Derry, Kern and Worth's recommended values (as arXiv:1902.07811 quotes them). On average r²SCAN's were 0.28 eV (5.9%) off, PBEsol's 0.20 eV (4.2%) and RPBE's 0.41 eV (8.7%), mostly too low, where our mark was 5%. Their changes between faces were 38 to 43% off, against a mark of 35%, though about 89% had the right sign.", "results": {"r²SCAN": {"ballistic_conductance_along": {"[100]": {"in_quanta_of_2e2_over_h_per_nm_of_width": 8.8, "per_area_of_the_cross_section_per_fOhm_m2": 0.565, "the_bulk's_per_fOhm_m2": 0.605, "over_the_bulk's": 0.933, "quanta_with_the_chemical_potential_shifted_by_eV": {"-0.2": 6.91, "-0.1": 8.25, "+0.1": 7.98, "+0.2": 7.92}, "conductivity_over_the_bulk's_if_all_states_had_one_lifetime": 0.604}, "[001]": {"in_quanta_of_2e2_over_h_per_nm_of_width": 6.1, "per_area_of_the_cross_section_per_fOhm_m2": 0.391, "the_bulk's_per_fOhm_m2": 0.457, "over_the_bulk's": 0.856, "quanta_with_the_chemical_potential_shifted_by_eV": {"-0.2": 5.21, "-0.1": 6.06, "+0.1": 6.09, "+0.2": 6.06}, "conductivity_over_the_bulk's_if_all_states_had_one_lifetime": 0.539}}, "density_of_states_at_the_chemical_potential_per_eV_and_atom_of_the_conductor": 0.345, "the_bulk's_density_of_states": 0.25, "work_function_eV": 4.71, "excess_energy_eV_per_atom": 0.219, "excess_energy_per_nominal_surface_J_m2": 1.43}, "PBEsol": {"lengths_scaled_by": 0.9943, "ballistic_conductance_along": {"[100]": {"in_quanta_of_2e2_over_h_per_nm_of_width": 8.84, "per_area_of_the_cross_section_per_fOhm_m2": 0.571, "the_bulk's_per_fOhm_m2": 0.604, "over_the_bulk's": 0.944, "quanta_with_the_chemical_potential_shifted_by_eV": {"-0.2": 6.93, "-0.1": 8.32, "+0.1": 8.0, "+0.2": 7.92}, "conductivity_over_the_bulk's_if_all_states_had_one_lifetime": 0.626}, "[001]": {"in_quanta_of_2e2_over_h_per_nm_of_width": 6.08, "per_area_of_the_cross_section_per_fOhm_m2": 0.392, "the_bulk's_per_fOhm_m2": 0.463, "over_the_bulk's": 0.847, "quanta_with_the_chemical_potential_shifted_by_eV": {"-0.2": 5.23, "-0.1": 6.03, "+0.1": 5.97, "+0.2": 5.98}, "conductivity_over_the_bulk's_if_all_states_had_one_lifetime": 0.532}}, "density_of_states_at_the_chemical_potential_per_eV_and_atom_of_the_conductor": 0.356, "the_bulk's_density_of_states": 0.26, "work_function_eV": 4.72, "excess_energy_eV_per_atom": 0.239, "excess_energy_per_nominal_surface_J_m2": 1.58}, "RPBE": {"lengths_scaled_by": 1.0116, "ballistic_conductance_along": {"[100]": {"in_quanta_of_2e2_over_h_per_nm_of_width": 8.05, "per_area_of_the_cross_section_per_fOhm_m2": 0.511, "the_bulk's_per_fOhm_m2": 0.581, "over_the_bulk's": 0.879, "quanta_with_the_chemical_potential_shifted_by_eV": {"-0.2": 6.57, "-0.1": 7.83, "+0.1": 7.82, "+0.2": 7.76}, "conductivity_over_the_bulk's_if_all_states_had_one_lifetime": 0.552}, "[001]": {"in_quanta_of_2e2_over_h_per_nm_of_width": 5.69, "per_area_of_the_cross_section_per_fOhm_m2": 0.361, "the_bulk's_per_fOhm_m2": 0.442, "over_the_bulk's": 0.817, "quanta_with_the_chemical_potential_shifted_by_eV": {"-0.2": 4.94, "-0.1": 5.84, "+0.1": 6.02, "+0.2": 5.68}, "conductivity_over_the_bulk's_if_all_states_had_one_lifetime": 0.512}}, "density_of_states_at_the_chemical_potential_per_eV_and_atom_of_the_conductor": 0.37, "the_bulk's_density_of_states": 0.273, "work_function_eV": 4.52, "excess_energy_eV_per_atom": 0.175, "excess_energy_per_nominal_surface_J_m2": 1.12}, "PBEsol+SOC": {"lengths_scaled_by": 0.9943, "ballistic_conductance_along": {"[100]": {"in_quanta_of_2e2_over_h_per_nm_of_width": 8.73, "per_area_of_the_cross_section_per_fOhm_m2": 0.563, "the_bulk's_per_fOhm_m2": 0.601, "over_the_bulk's": 0.937, "quanta_with_the_chemical_potential_shifted_by_eV": {"-0.2": 6.91, "-0.1": 8.12, "+0.1": 7.9, "+0.2": 7.91}, "conductivity_over_the_bulk's_if_all_states_had_one_lifetime": 0.612}, "[001]": {"in_quanta_of_2e2_over_h_per_nm_of_width": 5.72, "per_area_of_the_cross_section_per_fOhm_m2": 0.369, "the_bulk's_per_fOhm_m2": 0.462, "over_the_bulk's": 0.799, "quanta_with_the_chemical_potential_shifted_by_eV": {"-0.2": 4.89, "-0.1": 5.72, "+0.1": 5.68, "+0.2": 5.69}, "conductivity_over_the_bulk's_if_all_states_had_one_lifetime": 0.458}}, "density_of_states_at_the_chemical_potential_per_eV_and_atom_of_the_conductor": 0.354, "the_bulk's_density_of_states": 0.261}}, "agreement_on_the_conductance_per_area": {"[100]": {"range_across_methods_as_percent_of_their_mean": 11, "it_is": "below the bulk's in every method"}, "[001]": {"range_across_methods_as_percent_of_their_mean": 8, "it_is": "below the bulk's in every method"}}, "inside_the_film": {"about": "In r²SCAN. The shares of the conductance along [100] weigh each state by its projections on the atoms' spheres, which favour d orbitals.", "layers": 7, "spacings_of_the_top_layers_in_the_bulk_and_here_A": [[1.725, 1.568], [1.725, 1.729], [1.725, 1.708]], "percent_of_the_conductance_by_layer_from_the_top": [["Pd2Si2", 17.9], ["Pd2Si2", 13.4], ["Pd2Si2", 12.4], ["Pd2Si2", 12.7], ["Pd2Si2", 12.4], ["Pd2Si2", 13.4], ["Pd2Si2", 17.9]]}, "structure_in_r²SCAN": {"repeat_A": [[5.5894, 0.0, 0.0], [0.0, 6.1375, 0.0]], "currents'_directions": {"[100]": [1.0, 0.0, 0.0], "[001]": [0.0, -1.0, 0.0]}, "atoms_A": [["Pd", 2.843, -1.905, 7.689], ["Pd", 5.638, -1.164, 7.689], ["Si", 3.776, 0.33, 7.601], ["Si", 0.981, -3.398, 7.601], ["Pd", 2.778, 1.877, 9.246], ["Pd", 5.573, 1.192, 9.246], ["Si", 1.793, -0.424, 9.179], ["Si", 4.588, -2.645, 9.179], ["Pd", 2.813, -1.888, 10.951], ["Pd", 5.608, -1.181, 10.951], ["Si", 3.776, 0.426, 10.932], ["Si", 0.981, -3.495, 10.932], ["Pd", 2.763, 1.882, 12.65], ["Pd", 5.558, 1.187, 12.65], ["Si", 1.802, -0.438, 12.65], ["Si", 4.597, -2.63, 12.65], ["Pd", 2.813, -1.888, 14.349], ["Pd", 5.608, -1.181, 14.349], ["Si", 3.776, 0.426, 14.368], ["Si", 0.981, -3.495, 14.368], ["Pd", 2.778, 1.877, 16.054], ["Pd", 5.573, 1.192, 16.054], ["Si", 1.793, -0.424, 16.121], ["Si", 4.588, -2.645, 16.121], ["Pd", 2.843, -1.905, 17.611], ["Pd", 5.638, -1.164, 17.611], ["Si", 3.776, 0.33, 17.699], ["Si", 0.981, -3.398, 17.699]]}, "run_times": ["r²SCAN relaxation of a bulk crystal, in VASP, 2 runs (8 atoms): 133 to 293 s each on 16 vCPUs (AMD EPYC).", "r²SCAN bands of a bulk crystal, in VASP (8 atoms): 978 s on 32 vCPUs (AMD EPYC).", "PBEsol relaxation of a bulk crystal, in VASP, 2 runs (8 atoms): 43 to 218 s each on 16 vCPUs (Intel Xeon).", "PBEsol bands of a bulk crystal, in VASP (8 atoms): 445 s on 32 vCPUs (AMD EPYC).", "RPBE relaxation of a bulk crystal, in VASP, 2 runs (8 atoms): 90 to 262 s each on 16 vCPUs (AMD EPYC, Intel Xeon).", "RPBE bands of a bulk crystal, in VASP (8 atoms): 380 s on 32 vCPUs (AMD EPYC).", "PBEsol bands with spin–orbit coupling of a bulk crystal, in VASP (8 atoms): 1,431 s on 32 vCPUs (AMD EPYC).", "PBEsol relaxation of a film, in VASP, 2 runs (28 atoms): 582 to 1,593 s each on 32 vCPUs (AMD EPYC, Intel Xeon).", "r²SCAN relaxation of a film, in VASP (28 atoms): 1,609 s on 32 vCPUs (AMD EPYC).", "r²SCAN single point of a film, in VASP, 2 runs (28 atoms): 1,380 to 2,481 s each on 32 vCPUs (AMD EPYC, Intel Xeon).", "r²SCAN bands of a film, in VASP (28 atoms): 1,890 s on 32 vCPUs (Intel Xeon).", "r²SCAN single point of a bulk crystal, in VASP (8 atoms): 661 s on 16 vCPUs (AMD EPYC).", "PBEsol bands of a film, in VASP (28 atoms): 1,023 s on 32 vCPUs (Intel Xeon).", "PBEsol single point of a bulk crystal, in VASP (8 atoms): 133 s on 16 vCPUs (AMD EPYC).", "RPBE bands of a film, in VASP (28 atoms): 990 s on 32 vCPUs (Intel Xeon).", "RPBE single point of a bulk crystal, in VASP (8 atoms): 203 s on 16 vCPUs (Intel Xeon).", "PBEsol bands with spin–orbit coupling of a film, in VASP (28 atoms): 2,829 s on 32 vCPUs (Intel Xeon)."]}